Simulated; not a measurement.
{"formula": "Tl4AtBr3", "space_group": "Cmmm", "property": "refractive index and optical absorption", "method": {"name": "r²SCAN with spin–orbit coupling, by independent particles, with the shift that would give HSE06's gap without the coupling, and without excitons, local fields or phonons", "program": "dft", "known_error": "In our tests it missed 15 measured gaps of compounds of Tl, Pb or Bi by 0.4 eV on average, mostly too low, and eight refractive indices were 4% too high."}, "notes": ["Each transition is smeared by 0.1 eV, which limits how well an onset is placed.", "In our tests on five halides of Tl or Pb, HSE06's gap with the coupling was 0.4 to 1.0 eV narrower than the measured one.", "The remaining notes are on the crystal's structure and ground state.", "Nearly all the compounds of At from which the hull is built are copies of like elements' compounds, so a missing competing phase is likelier than usual.", "Spin–orbit coupling, left out unless a result names it, is strong in At. In our r²SCAN tests it raised four astatides' formation energies by 0.2 eV per At atom, lowered KAtF₄'s by as much, and narrowed the astatides' gaps by up to 0.9 eV.", "Without spin–orbit coupling, the gap in r²SCAN+rVV10 of a halide of Tl or Pb is typically about 10% too narrow.", "With spin–orbit coupling a gap in r²SCAN+rVV10 is usually too narrow, so it needn't be nearer the real one than the gap without."], "caution": "Some of these results are doubtful; see the notes after them.", "structure": {"cell": {"a": 9.446, "b": 13.449, "c": 4.782}, "sites": [["Tl", "4g", 0.234, 0, 0], ["Tl", "4j", 0, 0.2424, 0.5], ["At", "2c", 0.5, 0, 0.5], ["Br", "2d", 0, 0, 0.5], ["Br", "4e", 0.25, 0.25, 0]], "relaxed_in": "r²SCAN+rVV10", "starting_structure": "a guess, made by putting other elements into another crystal's structure, with its cell estimated from like compounds, by learned potentials and a fit to DFT's volumes"}, "values": {"refractive_index_at_long_wavelengths": 2.42, "electronic_permittivity": 5.88, "refractive_index_at_589_nm": 2.78, "refractive_index_at_589_nm_by_polarisation": {"along a": 2.77, "along b": 2.77, "along c": 2.81}, "birefringence_at_long_wavelengths": 0.016, "birefringence_at_589_nm": 0.049, "abbe_number": null, "onset_of_direct_absorption_at_1_per_μm_eV": 2.01, "onset_above_band_gap_eV": 0.2, "onset_of_direct_absorption_at_10_per_μm_eV": 2.74, "direct_absorption_at_589_nm_per_μm": 1.7, "efficiency_of_an_ideal_solar_cell_0.5_μm_thick_by_direct_absorption_percent": 20.8}, "ground_state": {"method": "r²SCAN+rVV10", "program": "dft", "energy_above_hull_meV_per_atom": 39, "magnetic_order": "none"}, "notes_on_the_results": {"notes": ["Every transition is moved up by 0.30 eV, which without the coupling would make the least direct gap 2.35 eV, as in HSE06. The coupling narrows r²SCAN's least direct gap by 0.53 eV, to 1.52 eV, which the shift makes 1.82 eV. It narrows r²SCAN's band gap by 0.53 eV, and the same change turns the 2.35 eV in HSE06 into 1.82 eV.", "Some polarisation reaches 1 per μm at 1.98 eV, and at 2.06 eV all of them do, a spread of 0.08 eV. By axis, it is first reached at 1.98 eV along a, 2.06 eV along b and 2.01 eV along c.", "Up to 9 eV, the mean ε₂, smoothed by 0.1 eV, has peaks of 8.1 at 5.0 eV and 3.5 at 8.5 eV.", "Light of 589 nm lies above the direct gap, so the index there is the real part of a complex one, which we haven't tested and which can change fast with the wavelength. The mean index rises by 0.2368 from 656 to 486 nm, for an Abbe number of 7.5, which doesn't count, since the crystal absorbs at or near those wavelengths.", "Sunlight (AM1.5G) offers 19.2 mA/cm² above the band gap of 1.82 eV, of which a film 500 nm thick on a mirror, with no reflection at its front, absorbs 15.0. With only the radiative loss of a perfect absorber with that gap, a film's efficiency would be 20.8%.", "Without the coupling, by the same functional and shift, absorption would reach 1 per μm at 2.56 eV, which is 0.21 eV above its band gap of 2.35 eV; the spread between polarisations would be 0.12 eV; the index at 589 nm would be 2.50; a film's efficiency would be 10.8%."]}, "run_times": {"this_property": ["r²SCAN single point, 2 runs (8 atoms): 4 s (32 k-points) and 8 s (120 k-points) on 4 vCPUs (AMD EPYC).", "r²SCAN single point with band energies, 2 runs (8 atoms, 32 k-points): 11 s (bands at 64 k-points) and 14 s (bands at 24 k-points) on 4 vCPUs.", "HSE06 single point with band energies (8 atoms, 45 k-points, bands at 5 k-points): 34 s on 16 vCPUs (Intel Xeon).", "r²SCAN+SOC single point with band energies (8 atoms, 32 k-points, with a search for the band edges over many further k-points): 83 s on 16 vCPUs (AMD EPYC).", "r²SCAN+SOC single point with independent-particle optics (8 atoms, 105 k-points, 2,835-point k-mesh for the optics, 104 empty bands): 29 min on 32 vCPUs (Intel Xeon).", "r²SCAN single point with independent-particle optics (8 atoms, 105 k-points, 2,835-point k-mesh for the optics, 52 empty bands): 88 s on 16 vCPUs (AMD EPYC).", "r²SCAN single point with independent-particle optics (8 atoms, 54 k-points, 52 empty bands, k·p interpolation between the k-points): 3.8 min on 4 vCPUs (Intel Xeon).", "Together these used 17 vCPU-hours."]}}